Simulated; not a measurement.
{"formula": "CaMg2Bi2", "space_group": "P-3m1", "property": "point defect", "of": {"defect": "C on Bi's site"}, "method": {"name": "HSE06 supercell at one k-point, with the atoms held where r²SCAN+rVV10 left them after a search in PBEsol, and corrected for its size", "program": "VASP 6.6.1, with our DFT code for the band gap and the permittivities, and pydefect 0.10.1 for the correction", "known_error": "Only two deep acceptors' levels were checked, which were 0.06 and 0.13 eV deeper than measured."}, "notes": ["Charges from +1 to −1 were calculated, in a supercell of 50 atoms whose images lie 11.2 Å apart. There, at one mean-value k-point, away from Γ, VASP relaxed six defect structures with PBEsol, and then, with r²SCAN+rVV10, the best at each charge that the defect held. A relaxation stops, often at its first step in the second functional, once it is predicted to gain under 4 meV more in the first or 8 meV in the second, and that gain is counted. One that runs out of steps may have up to 50 meV left. The size correction (after Kumagai and Oba) uses a static permittivity of 16.1 to 18.0 by axis.", "Only the nearest neighbours are listed, so longer bonds may be left out.", "A shallow level's depth isn't the hybrid's own, since the model takes its mass and permittivity from the study in r²SCAN.", "The remaining notes are on the crystal's structure and ground state.", "The ground state's two gaps alone don't show whether spin–orbit coupling has inverted the bands.", "Without spin–orbit coupling, the gap in r²SCAN+rVV10 of a compound of Pb, Bi or Po can be far wider than the real one, as it is in PbTe and Bi₂Te₃.", "With spin–orbit coupling a gap in r²SCAN+rVV10 is usually too narrow, unless the bands are inverted, so it needn't be nearer the real one than the gap without."], "caution": "Some of these results are doubtful; see the notes after them.", "structure": {"cell": {"a": 4.735, "c": 7.652}, "sites": [["Ca", "1a", 0, 0, 0], ["Mg", "2d", "1/3", "2/3", 0.3715], ["Bi", "2d", "1/3", "2/3", 0.7591]], "relaxed_in": "r²SCAN+rVV10", "starting_structure": "a measured one from the Crystallography Open Database"}, "values": {"host_band_gap_eV": 1.12, "stable_charges": [0, -1], "transition_levels": [{"charges": "0/-1", "above_valence_band_eV": 0.01, "below_conduction_band_eV": 1.1, "kind": "shallow acceptor"}]}, "ground_state": {"method": "r²SCAN+rVV10", "program": "our DFT code", "energy_above_hull_meV_per_atom": 0, "magnetic_order": "none"}, "notes_on_the_results": {"notes": ["VASP then ran HSE06 on two of the defect's structures and on the perfect cell, with the atoms held. Those are the states that were stable in r²SCAN or might become so, and the hybrid hasn't tested any other charge. The valence-band top is the perfect cell's highest level, moved by r²SCAN's step from its k-point to the true top, and the gap of 1.1 eV is HSE06's by our DFT code. These values leave out spin–orbit coupling, which narrows the ground state's gap by 0.58 eV.", "As the Fermi level rises through the gap, the defect's charge goes from 0 to −1. (0/−1) is shallow: no deeper state of its hole was found, and a hydrogen-like model with a calculated band mass of 0.29 free-electron masses binds it by roughly 0.014 eV. No positive state was found to be stable in the gap.", "Counting from the valence-band top, the study from r²SCAN+rVV10's energies, in the same gap, has (0/−1) shallow, about 0.014 eV from the valence-band top by a hydrogen-like model.", "At a charge of −1, it has 4 Mg at 2.27 to 2.48 Å and 3 Ca at 3.06 to 3.16 Å, where Bi had 4 Mg at 2.91 to 2.97 Å and 3 Ca at 3.30 Å, and lies 0.3 Å off the site.", "In HSE06 some of the charge is in a band at a charge of 0, so that state is left out.", "These further numbers aren't settled. A state at a charge of 0 isn't counted, since some of the charge is in a band. If it is counted, then by HSE06's own states, at 0 and −1, (0/−1) lies 0.01 eV inside the valence band. The energy of so spread a hole depends on the cell. At its one k-point, the perfect crystal's highest filled level lies 0.26 eV below the valence-band top, and the hole gains up to 0.09 eV by exchange with itself."]}, "run_times": {"this_property": ["Our DFT code, r²SCAN single point, 2 runs (5 atoms): 6 s (75 k-points) and 9 s (288 k-points) on 4 vCPUs (Intel Xeon).", "Our DFT code, r²SCAN single point with band energies, 3 runs (5 atoms): from 6 s (75 k-points, bands at 25 k-points) to 10 s (75 k-points, bands at 68 k-points) on 4 vCPUs, summing to 22 s.", "Our DFT code, HSE06 single point (5 atoms, 144 k-points): 21 s on 16 vCPUs (AMD EPYC).", "Our DFT code, r²SCAN DFPT Γ-point phonons, permittivity and Born charges with their ground state (5 atoms, 196 k-points, further k-points of its own for the field's response): 39 s on 16 vCPUs (AMD EPYC).", "pydefect, finite-size charge corrections, 6 runs: 2 to 4 s each on 4 vCPUs, summing to 16 s.", "Its runs, timed or not, include those on the perfect crystal, and the semilocal search for the defect's structures."]}}